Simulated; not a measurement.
{"series": "Defects on N's site in cubic BN, at a charge of +1, as scatterers of heat", "what_changes": "the guest", "about": "These values are gathered from the members' own records, and the series may have further members that aren't given here. A pair of members is compared in the methods that have both. The methods disagree on it if two put it in opposite orders, each by more than any stated margin, and it's otherwise too close to tell if one is within that margin. Signs are counted likewise. A percentage is null where the mean size is within the margin. Agreement between methods doesn't show that they're right.", "quantities": [{"quantity": "the thermal resistivity that 1e20 defects per cm³ add at 300 K, in m K/kW", "methods_and_checks": ["Each value is from VASP's force constants in that method, our T-matrix for one defect, and phono3py's Boltzmann equation, with our own sum over the three lowest branches. HSE06 and PBEsol take part of their force constants from r²SCAN, so the three aren't independent. Scattering by free carriers is left out, and for dopants that give them the measured added resistivity is typically four times r²SCAN's. For other impurities r²SCAN's is typically off by a factor of 1.6, either way. Both missed our pass mark of 1.5. Defects nearly always lower the conductivity, so the tally of signs says little here."], "members": [{"member": "a vacancy", "r²SCAN": 1.41, "HSE06": 1.31, "PBEsol": 1.34}, {"member": "H", "r²SCAN": 2.73, "HSE06": 2.43, "PBEsol": 2.3}, {"member": "O", "r²SCAN": 0.366, "HSE06": 0.286, "PBEsol": 0.28}, {"member": "F", "note": "It's rough in r²SCAN, for a reason that its own record gives.", "r²SCAN": 1.84}, {"member": "S", "r²SCAN": 0.77, "HSE06": 0.72, "PBEsol": 0.771}, {"member": "Cl", "note": "It's rough in PBEsol, for a reason that its own record gives.", "r²SCAN": 1.4, "HSE06": 1.28, "PBEsol": 2.13}], "agreement": {"all methods": {"on_each_member's_sign": {"agree": 5, "disagree": 0}, "on_each_pair's_order": {"agree": 9, "disagree": 1}}, "HSE06 against r²SCAN": {"on_each_member's_sign": {"agree": 5, "disagree": 0}, "on_each_pair's_order": {"agree": 10, "disagree": 0}, "mean_difference": -0.13, "mean_absolute_difference_as_percent_of_the_mean_size": 9.7, "mean_absolute_difference_in_changes_between_members_as_percent_of_their_mean_size": 10.1}, "PBEsol against r²SCAN": {"on_each_member's_sign": {"agree": 5, "disagree": 0}, "on_each_pair's_order": {"agree": 9, "disagree": 1}, "mean_difference": 0.029, "mean_absolute_difference_as_percent_of_the_mean_size": 19.7, "mean_absolute_difference_in_changes_between_members_as_percent_of_their_mean_size": 44.8}}}, {"quantity": "the fall in the conductivity, as a mean over directions, at 300 K with 1e20 defects per cm³, in per cent", "methods_and_checks": ["Each value is from VASP's force constants in that method, our T-matrix for one defect, and phono3py's Boltzmann equation, with our own sum over the three lowest branches. HSE06 and PBEsol take part of their force constants from r²SCAN, so the three aren't independent. Scattering by free carriers is left out, and for dopants that give them the measured added resistivity is typically four times r²SCAN's. For other impurities r²SCAN's is typically off by a factor of 1.6, either way. Both missed our pass mark of 1.5. Defects nearly always lower the conductivity, so the tally of signs says little here."], "members": [{"member": "a vacancy", "r²SCAN": 52.6, "HSE06": 53.5, "PBEsol": 53.1}, {"member": "H", "r²SCAN": 68.3, "HSE06": 68.1, "PBEsol": 66.0}, {"member": "O", "r²SCAN": 22.4, "HSE06": 20.1, "PBEsol": 19.1}, {"member": "F", "note": "It's rough in r²SCAN, for a reason that its own record gives.", "r²SCAN": 59.2}, {"member": "S", "r²SCAN": 37.8, "HSE06": 38.7, "PBEsol": 39.4}, {"member": "Cl", "note": "It's rough in PBEsol, for a reason that its own record gives.", "r²SCAN": 52.5, "HSE06": 53.0, "PBEsol": 64.2}], "agreement": {"margin": 1.0, "all methods": {"on_each_member's_sign": {"agree": 5, "disagree": 0}, "on_each_pair's_order": {"agree": 9, "disagree": 0, "too_close_to_tell": 1}}, "HSE06 against r²SCAN": {"on_each_member's_sign": {"agree": 5, "disagree": 0}, "on_each_pair's_order": {"agree": 9, "disagree": 0, "too_close_to_tell": 1}, "mean_difference": -0.04, "mean_absolute_difference_as_percent_of_the_mean_size": 2.1, "mean_absolute_difference_in_changes_between_members_as_percent_of_their_mean_size": 7.0}, "PBEsol against r²SCAN": {"on_each_member's_sign": {"agree": 5, "disagree": 0}, "on_each_pair's_order": {"agree": 9, "disagree": 0, "too_close_to_tell": 1}, "mean_difference": 1.64, "mean_absolute_difference_as_percent_of_the_mean_size": 8.3, "mean_absolute_difference_in_changes_between_members_as_percent_of_their_mean_size": 31.8}}}, {"quantity": "the guest's mean stiffness against being moved alone, as a change in per cent from that of the atom that it replaces", "methods_and_checks": ["Each value is from VASP's force constants in that method, our T-matrix for one defect, and phono3py's Boltzmann equation, with our own sum over the three lowest branches. HSE06 and PBEsol take part of their force constants from r²SCAN, so the three aren't independent. Scattering by free carriers is left out, and for dopants that give them the measured added resistivity is typically four times r²SCAN's. For other impurities r²SCAN's is typically off by a factor of 1.6, either way. Both missed our pass mark of 1.5."], "members": [{"member": "H", "r²SCAN": -79.0, "HSE06": -79.0, "PBEsol": -80.0}, {"member": "O", "r²SCAN": -41.0, "HSE06": -40.0, "PBEsol": -40.0}, {"member": "F", "note": "It's rough in r²SCAN, for a reason that its own record gives.", "r²SCAN": -84.0}, {"member": "S", "r²SCAN": 12.0, "HSE06": 10.0, "PBEsol": 10.0}, {"member": "Cl", "note": "It's rough in PBEsol, for a reason that its own record gives.", "r²SCAN": -29.0, "HSE06": -30.0, "PBEsol": -39.0}], "agreement": {"margin": 2.0, "all methods": {"on_each_member's_sign": {"agree": 4, "disagree": 0}, "on_each_pair's_order": {"agree": 5, "disagree": 0, "too_close_to_tell": 1}}, "HSE06 against r²SCAN": {"on_each_member's_sign": {"agree": 4, "disagree": 0}, "on_each_pair's_order": {"agree": 6, "disagree": 0}, "mean_difference": -0.5, "mean_absolute_difference_as_percent_of_the_mean_size": 2.5, "mean_absolute_difference_in_changes_between_members_as_percent_of_their_mean_size": 3.5}, "PBEsol against r²SCAN": {"on_each_member's_sign": {"agree": 4, "disagree": 0}, "on_each_pair's_order": {"agree": 5, "disagree": 0, "too_close_to_tell": 1}, "mean_difference": -3.0, "mean_absolute_difference_as_percent_of_the_mean_size": 8.7, "mean_absolute_difference_in_changes_between_members_as_percent_of_their_mean_size": 11.9}}}]}